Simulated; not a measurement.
{"pair": "O–Cl", "atomic_numbers": [8, 17], "series": ["Short-range repulsion between O and another atom", "Short-range repulsion between Cl and another atom"], "about": "The energy of two neutral atoms as they're pushed together, over that of the separate atoms in the same method. It sets how an ion scatters and slows in plasma etching, sputtering and implantation. Each value is that of the lowest electronic state found with the nuclei at rest. A real collision can be too fast to stay in that state, and can eject electrons, and in a solid the neighbours change the last few eV.", "method": "All-electron calculations in PySCF, spin-unrestricted, with scalar relativity (spin-free X2C), Gaussian nuclei, density fitting and no spin–orbit coupling. The basis is Dyall's uncontracted all-electron triple-zeta one, to which we added even-tempered diffuse functions, and d and f functions in its gaps. It has no counterpoise correction. Of the functionals, r²SCAN is the main one, and only ωB97M-V has a term for dispersion.", "search": "At each distance r²SCAN searched the spins and the numbers of filled σ, π, δ and φ orbitals, in the like double-zeta basis, with real orbitals and the symmetry C2v. It moved one electron at a time, tried the neighbouring distances' configurations and orbitals, and tried opposite spins on the two atoms. The other methods ranked up to twelve of its configurations within 2 eV of its lowest, in that basis. Its own lowest few and each of theirs were then run in the triple-zeta basis, where each method gives its lowest. They all start from r²SCAN's orbitals, so they can miss a state that it puts higher or lacks, as where Hartree–Fock would part the two spins further, or slide into another of the same symmetry. No solution's stability was tested, so one may be a saddle point, and too high. For each free atom, up to eight within 2 eV were run in every method. A d-block atom was also run from every high-spin filling of its s and d orbitals, and of their hybrids. Under about 100 eV, Hartree–Fock then made a like search of its own for the pair, and gives the lower of its two results. MP2 and CCSD(T) weren't run on that search's states.", "correlated_methods": "CCSD(T) is unrestricted MP2 in the triple-zeta basis, plus the difference between CCSD(T) and MP2 in the double-zeta one, without its highest empty orbitals. For the pair it's the lowest over the configurations that are lowest in r²SCAN, ωB97M-V or MP2. A run with an amplitude over 0.6 has broken down, and isn't counted, for the pair or for an atom. CCSD(T) also needs the same Hartree–Fock determinant in both bases. So under 100 eV it isn't given where a jump in the difference between their MP2 correlation energies suggests otherwise, as at about 0.2% of points. MP2 and CCSD(T) correlate all 25 electrons.", "formulas": "ZBL, Kr–C and Molière aren't calculations of this pair. They're the general screened Coulomb formulas that simulators of sputtering and implantation use, with the last two on Firsov's screening length, as in SDTrimSP's manual (Mutzke et al., report IPP 2019-02).", "numerical_checks": "A sample of 89 pairs was searched again, about twice as widely. Atoms with open d shells are the hardest to search, and there is one such atom in 39 of those pairs, and two in 14. Of the sample's 1845 distances, the second search was over 0.05 eV lower at 5 (at worst by 0.08 eV, for Mg–La at 2.2 Å, or 4% of its energy of 2.11 eV), and the first at 4 (at worst by 0.12 eV, for Br–Zr at 2 Å, or 7.1% of its energy of -1.67 eV). At 24 test geometries of 12 pairs, a much finer grid, exact integrals on the same density, and dropping fewer nearly dependent functions each moved r²SCAN's repulsion by at most 0.004 eV, and at most 0.7%.", "lab_check": "This sort of pair hasn't been checked against measurements, which we have only for pairs of noble gases. Pairs of noble gases missed our check against 26 curves of 14 pairs, which were fitted to the scattering of fast beams between 1954 and 1974, and mostly come from one review (Leonas, Sov. Phys. Usp. 15, 266 (1973)). At the middles of those curves, from 0.4 to 78 eV, r²SCAN's closest approach is off by a mean 5.4% (the mark was 5%, the signed mean is +3.7% and the worst 13%), CCSD(T)'s by 5.4% and the ZBL formula's by 9.7%. In its changes between pairs, of a mean 0.61 Å, r²SCAN is off by 21% (the mark was a third), with the right sign in 219 of the 222 over 0.1 Å.", "free_atoms_in_r²SCAN": {"O": {"spin": 2, "highest_filled_level_eV": -7.9}, "Cl": {"spin": 1, "highest_filled_level_eV": -8.44}}, "energies_eV": [{"distance_Å": 0.1, "r²SCAN": 10137.8, "LDA": 10127.4, "PBE0": 10137.0, "ωB97M-V": 10139.8, "Hartree–Fock": 10148.0, "MP2": 10138.2, "CCSD(T)": 10139.8, "ZBL": 9750.2, "Kr–C": 10146.2, "Molière": 9684.0}, {"distance_Å": 0.125, "r²SCAN": 7122.1, "LDA": 7111.1, "PBE0": 7121.0, "ωB97M-V": 7123.6, "Hartree–Fock": 7131.7, "MP2": 7122.4, "CCSD(T)": 7123.9, "ZBL": 6794.7, "Kr–C": 7095.6, "Molière": 6785.9}, {"distance_Å": 0.15, "r²SCAN": 5265.8, "LDA": 5254.7, "PBE0": 5264.8, "ωB97M-V": 5267.3, "Hartree–Fock": 5275.4, "MP2": 5266.7, "CCSD(T)": 5268.1, "ZBL": 4969.5, "Kr–C": 5213.9, "Molière": 4993.5}, {"distance_Å": 0.2, "r²SCAN": 3141.0, "LDA": 3131.4, "PBE0": 3140.4, "ωB97M-V": 3142.7, "Hartree–Fock": 3149.6, "MP2": 3142.6, "CCSD(T)": 3143.7, "ZBL": 2918.3, "Kr–C": 3103.6, "Molière": 2983.1}, {"distance_Å": 0.25, "r²SCAN": 1990.0, "LDA": 1982.1, "PBE0": 1989.4, "ωB97M-V": 1991.2, "Hartree–Fock": 1996.2, "MP2": 1990.7, "CCSD(T)": 1991.5, "ZBL": 1857.8, "Kr–C": 2011.1, "Molière": 1948.5}, {"distance_Å": 0.3, "r²SCAN": 1316.3, "LDA": 1309.5, "PBE0": 1315.7, "ωB97M-V": 1317.2, "Hartree–Fock": 1321.0, "MP2": 1316.4, "CCSD(T)": 1317.1, "ZBL": 1247.9, "Kr–C": 1377.2, "Molière": 1353.5}, {"distance_Å": 0.35, "r²SCAN": 907.5, "LDA": 901.4, "PBE0": 907.0, "ωB97M-V": 908.2, "Hartree–Fock": 911.4, "MP2": 907.4, "CCSD(T)": 908.0, "ZBL": 871.7, "Kr–C": 980.3, "Molière": 983.2}, {"distance_Å": 0.4, "r²SCAN": 651.2, "LDA": 645.5, "PBE0": 650.7, "ωB97M-V": 651.8, "Hartree–Fock": 654.8, "MP2": 651.2, "CCSD(T)": 651.7, "ZBL": 627.8, "Kr–C": 718.2, "Molière": 738.6}, {"distance_Å": 0.45, "r²SCAN": 484.7, "LDA": 479.5, "PBE0": 484.4, "ωB97M-V": 485.3, "Hartree–Fock": 488.4, "MP2": 485.0, "CCSD(T)": 485.4, "ZBL": 463.5, "Kr–C": 538.2, "Molière": 569.2}, {"distance_Å": 0.5, "r²SCAN": 371.9, "LDA": 367.2, "PBE0": 371.7, "ωB97M-V": 372.5, "Hartree–Fock": 375.9, "MP2": 372.4, "CCSD(T)": 372.8, "ZBL": 349.2, "Kr–C": 410.7, "Molière": 447.4}, {"distance_Å": 0.6, "r²SCAN": 224.6, "LDA": 221.1, "PBE0": 224.5, "ωB97M-V": 225.0, "Hartree–Fock": 228.2, "MP2": 224.8, "CCSD(T)": 225.2, "ZBL": 208.2, "Kr–C": 249.8, "Molière": 288.5}, {"distance_Å": 0.7, "r²SCAN": 126.3, "LDA": 123.5, "PBE0": 126.2, "ωB97M-V": 126.6, "Hartree–Fock": 129.0, "MP2": 126.3, "CCSD(T)": 126.6, "ZBL": 130.6, "Kr–C": 159.1, "Molière": 193.6}, {"distance_Å": 0.8, "r²SCAN": 68.25, "LDA": 65.95, "PBE0": 68.14, "ωB97M-V": 68.44, "Hartree–Fock": 70.56, "MP2": 68.2, "CCSD(T)": 68.54, "ZBL": 85.08, "Kr–C": 105.1, "Molière": 133.4}, {"distance_Å": 0.9, "r²SCAN": 35.55, "LDA": 33.53, "PBE0": 35.47, "ωB97M-V": 35.7, "Hartree–Fock": 37.8, "MP2": 35.51, "CCSD(T)": 35.85, "ZBL": 57.08, "Kr–C": 71.38, "Molière": 93.61}, {"distance_Å": 1.0, "r²SCAN": 17.32, "LDA": 15.47, "PBE0": 17.27, "ωB97M-V": 17.44, "Hartree–Fock": 19.64, "MP2": 17.3, "CCSD(T)": 17.65, "ZBL": 39.21, "Kr–C": 49.64, "Molière": 66.63}, {"distance_Å": 1.1, "r²SCAN": 7.259, "LDA": 5.502, "PBE0": 7.228, "ωB97M-V": 7.358, "Hartree–Fock": 9.715, "MP2": 7.244, "CCSD(T)": 7.592, "ZBL": 27.45, "Kr–C": 35.19, "Molière": 47.93}, {"distance_Å": 1.2, "r²SCAN": 1.799, "LDA": 0.114, "PBE0": 1.796, "ωB97M-V": 1.894, "Hartree–Fock": 4.414, "MP2": 1.806, "CCSD(T)": 2.143, "ZBL": 19.53, "Kr–C": 25.33, "Molière": 34.79}, {"distance_Å": 1.3, "r²SCAN": -1.057, "LDA": -2.679, "PBE0": -1.021, "ωB97M-V": -0.949, "Hartree–Fock": 1.699, "MP2": -0.981, "CCSD(T)": -0.698, "ZBL": 14.1, "Kr–C": 18.47, "Molière": 25.43}, {"distance_Å": 1.4, "r²SCAN": -2.437, "LDA": -3.999, "PBE0": -2.358, "ωB97M-V": -2.309, "Hartree–Fock": 0.395, "MP2": -2.222, "CCSD(T)": -2.058, "ZBL": 10.3, "Kr–C": 13.61, "Molière": 18.7}], "closest_approach": {"about": "The turning point of a head-on collision with that energy in the centre-of-mass frame, by interpolating each method's energies.", "values": [{"energy_eV": 1, "distance_Å": {"r²SCAN": 1.222, "LDA": 1.178, "PBE0": 1.222, "ωB97M-V": 1.225, "Hartree–Fock": 1.341, "MP2": 1.222, "CCSD(T)": 1.232, "ZBL": 2.277, "Kr–C": 2.348, "Molière": 2.421}, "formulas'_errors_in_%_of_r²SCAN's_distance": {"ZBL": 86.3, "Kr–C": 92.1, "Molière": 98.1}, "of_the_methods_but_Hartree–Fock": {"spread_in_%_of_r²SCAN's_distance": 4.4, "against_ZBL": "all stop the atoms closer together"}}, {"energy_eV": 3, "distance_Å": {"r²SCAN": 1.172, "LDA": 1.139, "PBE0": 1.171, "ωB97M-V": 1.174, "Hartree–Fock": 1.244, "MP2": 1.172, "CCSD(T)": 1.179, "ZBL": 1.833, "Kr–C": 1.933, "Molière": 2.026}, "formulas'_errors_in_%_of_r²SCAN's_distance": {"ZBL": 56.4, "Kr–C": 65.0, "Molière": 72.9}, "of_the_methods_but_Hartree–Fock": {"spread_in_%_of_r²SCAN's_distance": 3.5, "against_ZBL": "all stop the atoms closer together"}}, {"energy_eV": 10, "distance_Å": {"r²SCAN": 1.066, "LDA": 1.047, "PBE0": 1.066, "ωB97M-V": 1.067, "Hartree–Fock": 1.096, "MP2": 1.066, "CCSD(T)": 1.07, "ZBL": 1.41, "Kr–C": 1.504, "Molière": 1.609}, "formulas'_errors_in_%_of_r²SCAN's_distance": {"ZBL": 32.2, "Kr–C": 41.0, "Molière": 50.9}, "of_the_methods_but_Hartree–Fock": {"spread_in_%_of_r²SCAN's_distance": 2.1, "against_ZBL": "all stop the atoms closer together"}}, {"energy_eV": 30, "distance_Å": {"r²SCAN": 0.925, "LDA": 0.915, "PBE0": 0.924, "ωB97M-V": 0.925, "Hartree–Fock": 0.936, "MP2": 0.925, "CCSD(T)": 0.926, "ZBL": 1.075, "Kr–C": 1.148, "Molière": 1.247}, "formulas'_errors_in_%_of_r²SCAN's_distance": {"ZBL": 16.2, "Kr–C": 24.1, "Molière": 34.8}, "of_the_methods_but_Hartree–Fock": {"spread_in_%_of_r²SCAN's_distance": 1.2, "against_ZBL": "all stop the atoms closer together"}}, {"energy_eV": 100, "distance_Å": {"r²SCAN": 0.739, "LDA": 0.735, "PBE0": 0.738, "ωB97M-V": 0.739, "Hartree–Fock": 0.743, "MP2": 0.739, "CCSD(T)": 0.739, "ZBL": 0.761, "Kr–C": 0.812, "Molière": 0.881}, "formulas'_errors_in_%_of_r²SCAN's_distance": {"ZBL": 3.1, "Kr–C": 10.0, "Molière": 19.3}, "of_the_methods_but_Hartree–Fock": {"spread_in_%_of_r²SCAN's_distance": 0.6, "against_ZBL": "all stop the atoms closer together"}}, {"energy_eV": 300, "distance_Å": {"r²SCAN": 0.543, "LDA": 0.54, "PBE0": 0.543, "ωB97M-V": 0.543, "Hartree–Fock": 0.545, "MP2": 0.543, "CCSD(T)": 0.543, "ZBL": 0.528, "Kr–C": 0.562, "Molière": 0.591}, "formulas'_errors_in_%_of_r²SCAN's_distance": {"ZBL": -2.7, "Kr–C": 3.5, "Molière": 8.8}, "of_the_methods_but_Hartree–Fock": {"spread_in_%_of_r²SCAN's_distance": 0.6, "against_ZBL": "all stop the atoms farther apart"}}, {"energy_eV": 1000, "distance_Å": {"r²SCAN": 0.3364, "LDA": 0.3355, "PBE0": 0.3363, "ωB97M-V": 0.3365, "Hartree–Fock": 0.3369, "MP2": 0.3364, "CCSD(T)": 0.3365, "ZBL": 0.3303, "Kr–C": 0.3469, "Molière": 0.3472}, "formulas'_errors_in_%_of_r²SCAN's_distance": {"ZBL": -1.8, "Kr–C": 3.1, "Molière": 3.2}, "of_the_methods_but_Hartree–Fock": {"spread_in_%_of_r²SCAN's_distance": 0.3, "against_ZBL": "all stop the atoms farther apart"}}, {"energy_eV": 3000, "distance_Å": {"r²SCAN": 0.2048, "LDA": 0.2045, "PBE0": 0.2048, "ωB97M-V": 0.2049, "Hartree–Fock": 0.2051, "MP2": 0.2049, "CCSD(T)": 0.2049, "ZBL": 0.1972, "Kr–C": 0.2036, "Molière": 0.1994}, "formulas'_errors_in_%_of_r²SCAN's_distance": {"ZBL": -3.7, "Kr–C": -0.6, "Molière": -2.6}, "of_the_methods_but_Hartree–Fock": {"spread_in_%_of_r²SCAN's_distance": 0.2, "against_ZBL": "all stop the atoms farther apart"}}]}, "momentum_transfer_cross_section": {"about": "The classical scattering integral of 1 − cos θ over the impact area, at that energy in the centre-of-mass frame, by our own quadrature. A calculated curve counts only where it's positive, so the pair's attraction is left out. The nuclear stopping is the energy that the moving atom loses to one at rest, integrated over the impact area, and so is that area times half its loss in a head-on collision. It's for the elements' mean masses, and leaves out electronic stopping.", "values": [{"energy_eV": 100, "area_Å²": {"r²SCAN": 2.01, "LDA": 1.98, "PBE0": 2.01, "ωB97M-V": 2.01, "Hartree–Fock": 2.02, "MP2": 2.01, "CCSD(T)": 2.01, "ZBL": 2.29, "Kr–C": 2.61, "Molière": 3.09}, "formulas'_errors_in_%_of_r²SCAN's_area": {"ZBL": 13.8, "Kr–C": 29.9, "Molière": 54.1}, "nuclear_stopping": {"O on Cl": {"energy_in_the_laboratory_eV": 145, "eV_Å²": {"r²SCAN": 125.0, "ZBL": 142.0}}, "Cl on O": {"energy_in_the_laboratory_eV": 322, "eV_Å²": {"r²SCAN": 277.0, "ZBL": 315.0}}}}, {"energy_eV": 300, "area_Å²": {"r²SCAN": 1.2, "LDA": 1.19, "PBE0": 1.19, "ωB97M-V": 1.2, "Hartree–Fock": 1.2, "MP2": 1.2, "CCSD(T)": 1.2, "ZBL": 1.15, "Kr–C": 1.31, "Molière": 1.5}, "formulas'_errors_in_%_of_r²SCAN's_area": {"ZBL": -3.7, "Kr–C": 9.4, "Molière": 25.4}, "nuclear_stopping": {"O on Cl": {"energy_in_the_laboratory_eV": 435, "eV_Å²": {"r²SCAN": 223.0, "ZBL": 215.0}}, "Cl on O": {"energy_in_the_laboratory_eV": 965, "eV_Å²": {"r²SCAN": 494.0, "ZBL": 476.0}}}}, {"energy_eV": 1000, "area_Å²": {"r²SCAN": 0.505, "LDA": 0.502, "PBE0": 0.505, "ωB97M-V": 0.506, "Hartree–Fock": 0.507, "MP2": 0.505, "CCSD(T)": 0.506, "ZBL": 0.481, "Kr–C": 0.538, "Molière": 0.565}, "formulas'_errors_in_%_of_r²SCAN's_area": {"ZBL": -4.8, "Kr–C": 6.5, "Molière": 11.8}, "nuclear_stopping": {"O on Cl": {"energy_in_the_laboratory_eV": 1451, "eV_Å²": {"r²SCAN": 314.0, "ZBL": 299.0}}, "Cl on O": {"energy_in_the_laboratory_eV": 3216, "eV_Å²": {"r²SCAN": 696.0, "ZBL": 663.0}}}}, {"energy_eV": 3000, "area_Å²": {"r²SCAN": 0.2, "LDA": 0.2, "PBE0": 0.2, "ωB97M-V": 0.2, "Hartree–Fock": 0.201, "MP2": 0.2, "CCSD(T)": 0.2, "ZBL": 0.188, "Kr–C": 0.204, "Molière": 0.201}, "formulas'_errors_in_%_of_r²SCAN's_area": {"ZBL": -6.2, "Kr–C": 1.9, "Molière": 0.1}, "nuclear_stopping": {"O on Cl": {"energy_in_the_laboratory_eV": 4354, "eV_Å²": {"r²SCAN": 374.0, "ZBL": 351.0}}, "Cl on O": {"energy_in_the_laboratory_eV": 9647, "eV_Å²": {"r²SCAN": 828.0, "ZBL": 777.0}}}}]}, "electronic_states": {"about": "In r²SCAN. The screening is the energy as a share of the bare nuclei's repulsion. The spin is the excess of electrons with one spin over those with the other, or 2S. Where S² is well over S(S + 1), the determinant mixes several spin states, and its spin needn't be the true ground state's. Other methods' spins are given where their lowest configuration's differs. A dipole is positive if the second atom's end is. The next configuration's energy is over the lowest's, and is given only where one that was run lies within 1 eV. It has to differ in its numbers of σ, π, δ or φ electrons, or of doubly filled orbitals.", "values": [{"distance_Å": 0.1, "screening": 0.518, "electrons": "13 σ, 12 π", "spin": 1, "S²": 0.75, "highest_filled_level_eV": -2.96, "dipole_D": 3.23, "starts_tried": 7}, {"distance_Å": 0.125, "screening": 0.455, "electrons": "13 σ, 12 π", "spin": 1, "S²": 0.75, "highest_filled_level_eV": -3.1, "dipole_D": 2.85, "starts_tried": 8}, {"distance_Å": 0.15, "screening": 0.403, "electrons": "13 σ, 12 π", "spin": 1, "S²": 0.75, "highest_filled_level_eV": -3.32, "dipole_D": 2.43, "starts_tried": 6}, {"distance_Å": 0.2, "screening": 0.321, "electrons": "13 σ, 12 π", "spin": 1, "S²": 0.75, "highest_filled_level_eV": -3.73, "dipole_D": 1.79, "starts_tried": 5}, {"distance_Å": 0.25, "screening": 0.254, "electrons": "13 σ, 12 π", "spin": 1, "S²": 0.75, "highest_filled_level_eV": -3.95, "dipole_D": 1.46, "starts_tried": 5}, {"distance_Å": 0.3, "screening": 0.202, "electrons": "13 σ, 12 π", "spin": 1, "S²": 0.75, "highest_filled_level_eV": -4.0, "dipole_D": 1.3, "starts_tried": 5}, {"distance_Å": 0.35, "screening": 0.162, "electrons": "13 σ, 12 π", "spin": 1, "S²": 0.75, "highest_filled_level_eV": -3.95, "dipole_D": 1.14, "starts_tried": 7}, {"distance_Å": 0.4, "screening": 0.133, "electrons": "13 σ, 12 π", "spin": 1, "S²": 0.75, "highest_filled_level_eV": -3.88, "dipole_D": 0.77, "starts_tried": 7}, {"distance_Å": 0.45, "screening": 0.111, "electrons": "13 σ, 12 π", "spin": 1, "S²": 0.75, "highest_filled_level_eV": -3.9, "dipole_D": -0.24, "starts_tried": 6}, {"distance_Å": 0.5, "screening": 0.095, "electrons": "13 σ, 12 π", "spin": 1, "S²": 0.75, "highest_filled_level_eV": -4.28, "dipole_D": -2.04, "starts_tried": 6}, {"distance_Å": 0.6, "screening": 0.0688, "electrons": "14 σ, 11 π", "spin": 1, "S²": 0.76, "highest_filled_level_eV": -4.8, "dipole_D": -2.4, "starts_tried": 6}, {"distance_Å": 0.7, "screening": 0.0452, "electrons": "14 σ, 11 π", "spin": 1, "S²": 0.76, "highest_filled_level_eV": -3.75, "dipole_D": -2.67, "starts_tried": 6}, {"distance_Å": 0.8, "screening": 0.0279, "electrons": "14 σ, 11 π", "spin": 1, "S²": 0.76, "highest_filled_level_eV": -3.61, "dipole_D": -2.35, "starts_tried": 5}, {"distance_Å": 0.9, "screening": 0.0163, "electrons": "14 σ, 11 π", "spin": 1, "S²": 0.76, "highest_filled_level_eV": -3.79, "dipole_D": -1.68, "starts_tried": 5}, {"distance_Å": 1.0, "screening": 0.00885, "electrons": "14 σ, 11 π", "spin": 1, "S²": 0.76, "highest_filled_level_eV": -4.14, "dipole_D": -0.88, "starts_tried": 5}, {"distance_Å": 1.1, "screening": 0.00408, "electrons": "14 σ, 11 π", "spin": 1, "S²": 0.76, "highest_filled_level_eV": -4.58, "dipole_D": -0.12, "starts_tried": 5}, {"distance_Å": 1.2, "screening": 0.0011, "electrons": "14 σ, 11 π", "spin": 1, "S²": 0.76, "highest_filled_level_eV": -5.05, "dipole_D": 0.5, "starts_tried": 5}, {"distance_Å": 1.3, "screening": -0.000701, "electrons": "14 σ, 11 π", "spin": 1, "S²": 0.76, "highest_filled_level_eV": -5.5, "dipole_D": 0.93, "starts_tried": 5}, {"distance_Å": 1.4, "screening": -0.00174, "electrons": "14 σ, 11 π", "spin": 1, "S²": 0.76, "highest_filled_level_eV": -5.93, "dipole_D": 1.17, "starts_tried": 5}]}, "convergence_with_the_basis": [{"distance_Å": 0.2, "r²SCAN_eV": {"double_zeta": 3155.3, "triple_zeta": 3141.0, "quadruple_zeta": 3140.3}, "triple_over_quadruple_in_%": 0.0}, {"distance_Å": 0.5, "r²SCAN_eV": {"double_zeta": 377.5, "triple_zeta": 371.9, "quadruple_zeta": 371.7}, "triple_over_quadruple_in_%": 0.1}, {"distance_Å": 0.9, "r²SCAN_eV": {"double_zeta": 36.32, "triple_zeta": 35.55, "quadruple_zeta": 35.48}, "triple_over_quadruple_in_%": 0.2}, {"distance_Å": 1.2, "r²SCAN_eV": {"double_zeta": 2.126, "triple_zeta": 1.799, "quadruple_zeta": 1.779}, "triple_over_quadruple_in_%": 1.1}], "against_VASP": {"about": "How close VASP's PAW files can come. These are other runs than those above: r²SCAN without spin and with Fermi smearing of 0.3 eV, for the pair and its atoms, so that both codes treat spin and occupations alike. The values are free energies. VASP had its PBE-made files, a cubic box of 11 Å and the stated cutoff. Its error is against PySCF with all electrons, and includes those of its frozen cores, its overlapping spheres, its cutoff and its box, and that of PySCF's basis. The box's reached 3.5% in tests with Cs, at 3 eV. VASP's error is given as a percentage only where the all-electron repulsion is over 3 eV. A null is a run that didn't converge or finish, as VASP's may not where its spheres overlap far.", "values": [{"distance_Å": 0.6, "all_electrons_eV": 223.1, "VASP_eV": {"O and Cl at 400 eV": 206.1, "O_h_GW and Cl_h at 900 eV": 205.4}, "error_in_%": {"O and Cl at 400 eV": -7.6, "O_h_GW and Cl_h at 900 eV": -7.9}}, {"distance_Å": 0.7, "all_electrons_eV": 124.7, "VASP_eV": {"O and Cl at 400 eV": 115.3, "O_h_GW and Cl_h at 900 eV": 115.4}, "error_in_%": {"O and Cl at 400 eV": -7.5, "O_h_GW and Cl_h at 900 eV": -7.5}}, {"distance_Å": 0.8, "all_electrons_eV": 66.57, "VASP_eV": {"O and Cl at 400 eV": 61.58, "O_h_GW and Cl_h at 900 eV": 62.26}, "error_in_%": {"O and Cl at 400 eV": -7.5, "O_h_GW and Cl_h at 900 eV": -6.5}}, {"distance_Å": 0.9, "all_electrons_eV": 33.84, "VASP_eV": {"O and Cl at 400 eV": 30.81, "O_h_GW and Cl_h at 900 eV": 32.0}, "error_in_%": {"O and Cl at 400 eV": -8.9, "O_h_GW and Cl_h at 900 eV": -5.4}}, {"distance_Å": 1.0, "all_electrons_eV": 15.59, "VASP_eV": {"O and Cl at 400 eV": 13.78, "O_h_GW and Cl_h at 900 eV": 14.86}, "error_in_%": {"O and Cl at 400 eV": -11.6, "O_h_GW and Cl_h at 900 eV": -4.7}}, {"distance_Å": 1.1, "all_electrons_eV": 5.508, "VASP_eV": {"O and Cl at 400 eV": 4.554, "O_h_GW and Cl_h at 900 eV": 5.209}, "error_in_%": {"O and Cl at 400 eV": -17.3, "O_h_GW and Cl_h at 900 eV": -5.4}}, {"distance_Å": 1.2, "all_electrons_eV": 0.039, "VASP_eV": {"O and Cl at 400 eV": -0.387, "O_h_GW and Cl_h at 900 eV": -0.101}}, {"distance_Å": 1.3, "all_electrons_eV": -2.811, "VASP_eV": {"O and Cl at 400 eV": -2.972, "O_h_GW and Cl_h at 900 eV": -2.885}}, {"distance_Å": 1.4, "all_electrons_eV": -4.169, "VASP_eV": {"O and Cl at 400 eV": -4.228, "O_h_GW and Cl_h at 900 eV": -4.213}}, {"distance_Å": 1.5, "all_electrons_eV": -4.679, "VASP_eV": {"O and Cl at 400 eV": -4.707, "O_h_GW and Cl_h at 900 eV": -4.71}}, {"distance_Å": 1.6, "all_electrons_eV": -4.708, "VASP_eV": {"O and Cl at 400 eV": -4.726, "O_h_GW and Cl_h at 900 eV": -4.729}}, {"distance_Å": 1.8, "all_electrons_eV": -4.073, "VASP_eV": {"O and Cl at 400 eV": -4.082, "O_h_GW and Cl_h at 900 eV": -4.085}}]}, "run_times": ["a free atom's levels in PySCF, in r²SCAN and then Hartree–Fock, to choose its frozen core, 2 runs (1 atoms): 2 s each on 16 vCPUs (AMD EPYC).", "all-electron runs of a free atom in PySCF: a search of its configurations in r²SCAN, and then LDA, PBE0, ωB97M-V, Hartree–Fock, MP2 and CCSD(T), 2 runs (1 atoms): 5 to 9 s each on 16 vCPUs (AMD EPYC).", "all-electron runs of the pair at each distance in PySCF: a search of its configurations in r²SCAN, and then LDA, PBE0, ωB97M-V, Hartree–Fock, MP2 and CCSD(T) (2 atoms): 672 s on 16 vCPUs (AMD EPYC).", "a search of the pair's configurations, in all-electron Hartree–Fock in PySCF (2 atoms): 21 s on 16 vCPUs (AMD EPYC).", "all-electron r²SCAN single points without spin in PySCF, of the pair and its atoms (2 atoms): 30 s on 16 vCPUs (AMD EPYC)."]}